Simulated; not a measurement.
{"series": "Mo(N(CH3)2)4*, on the clean faces of conductors", "what_changes": "the face", "about": "These values are gathered from the members' own records, and the series may have further members that aren't given here. A pair of members is compared in the methods that have both. The methods disagree on it if two put it in opposite orders, each by more than any stated margin, and it's otherwise too close to tell if one is within that margin. Signs are counted likewise. A percentage is null where the mean size is within the margin. Agreement between methods doesn't show that they're right.", "quantities": [{"quantity": "the energy of Mo(N(CH3)2)4(g) → Mo(N(CH3)2)4*, in eV", "methods_and_checks": ["Plane-wave PAW DFT. rev-vdW-DF2 made the structures and vibrations, from starts that learned potentials proposed, and r²SCAN+rVV10, optB88-vdW and RPBE are single points on those structures. optB88-vdW is close kin to rev-vdW-DF2, so their agreement shows little, and RPBE has no dispersion, so it binds large fragments too weakly. A star marks what is adsorbed. Each fragment is alone in its cell on a clean face, where a film that grows is crowded and rough. Energies are electronic, with no zero-point energy unless they say so. Against 9 binding energies of H, O and small molecules on Ru, Rh and Ir, derived from measurements, the mean absolute error was 0.33 eV (29% of the mean size) in rev-vdW-DF2, 0.49 (43%) in r²SCAN+rVV10, 0.33 (29%) in optB88-vdW and 0.29 (25%) in RPBE. In rev-vdW-DF2, all of them were too strong. RPBE's error is mostly that of NH₃ and two alkanes, which it binds too weakly or not at all. In rev-vdW-DF2, 7 differences between them of over 0.2 eV (0.61 on average) were 25% off, and 100% had the right sign. So rev-vdW-DF2 missed our pass mark (0.2 eV and 25%, with differences under 50% off and 85% right in sign). Trends between faces are barely tested. No measured case had a halogen, a precursor or a large ligand, or was on Mo or a compound. In all 26 whole reactions that were checked against tabulated enthalpies (of metal halides, carbonyls and RuO₄), all four methods put the way from the gaseous precursor to the film too far uphill, by a mean 1.6 to 1.9 eV a molecule (47% to 57% of the mean size). Their spread doesn't show this error, and how it's shared among the steps is unknown."], "members": [{"member": "Mo(110)", "note": "In DFT 1 of its 4 starts didn't stay whole, and the lowest of those became Mo(N(CH3)2)3* + N(CH3)2*, so this minimum may be a high and short-lived one, whose energy is no guide to how strongly the face binds it.", "rev-vdW-DF2": -4.01, "r²SCAN+rVV10": -4.4, "optB88-vdW": -3.98, "RPBE": -0.48}, {"member": "Mo(111)", "rev-vdW-DF2": -3.58, "r²SCAN+rVV10": -4.0, "optB88-vdW": -3.58, "RPBE": -0.41}, {"member": "Mo(321)", "note": "In DFT 1 of its 4 starts didn't stay whole, and the lowest of those became Mo(N(CH3)2)2* + 2 N(CH3)2*, so this minimum may be a high and short-lived one, whose energy is no guide to how strongly the face binds it.", "rev-vdW-DF2": -4.31, "r²SCAN+rVV10": -4.8, "optB88-vdW": -4.26, "RPBE": -0.95}, {"member": "Mo₃Si(110)", "rev-vdW-DF2": -1.25, "r²SCAN+rVV10": -1.39, "optB88-vdW": -1.39, "RPBE": -0.08}, {"member": "Mo₅Si₃(110)", "note": "In DFT 1 of its 4 starts didn't stay whole, and the lowest of those became Mo(N(CH3)2)3* + N(CH3)2*, so this minimum may be a high and short-lived one, whose energy is no guide to how strongly the face binds it.", "rev-vdW-DF2": -2.48, "r²SCAN+rVV10": -2.72, "optB88-vdW": -2.58, "RPBE": 0.01}, {"member": "hexagonal MoSi₂(10-11)", "rev-vdW-DF2": -2.5, "r²SCAN+rVV10": -2.89, "optB88-vdW": -2.49, "RPBE": 0.35}, {"member": "tetragonal MoSi₂(110)", "rev-vdW-DF2": -4.15, "r²SCAN+rVV10": -4.35, "optB88-vdW": -4.09, "RPBE": -0.61}, {"member": "tetragonal MoSi₂(112)", "note": "In DFT 1 of its 6 starts didn't stay whole, and the lowest of those became Mo(N(CH3)2)3* + N(CH3)2*, so this minimum may be a high and short-lived one, whose energy is no guide to how strongly the face binds it.", "rev-vdW-DF2": -3.15, "r²SCAN+rVV10": -3.42, "optB88-vdW": -3.19, "RPBE": -0.29}, {"member": "β-Mo₂N(001)", "note": "It has a moment in r²SCAN+rVV10 that differs from rev-vdW-DF2's by over 2 μB, so that energy may include the slab's own magnetism.", "rev-vdW-DF2": -4.03, "r²SCAN+rVV10": -4.87, "optB88-vdW": -4.11, "RPBE": -0.47}], "agreement": {"margin": 0.05, "all methods but RPBE": {"on_each_member's_sign": {"agree": 9, "disagree": 0}, "on_each_pair's_order": {"agree": 31, "disagree": 3, "too_close_to_tell": 2}}, "all methods": {"on_each_member's_sign": {"agree": 7, "disagree": 1, "too_close_to_tell": 1}, "on_each_pair's_order": {"agree": 29, "disagree": 5, "too_close_to_tell": 2}}, "r²SCAN+rVV10 against rev-vdW-DF2": {"on_each_member's_sign": {"agree": 9, "disagree": 0}, "on_each_pair's_order": {"agree": 31, "disagree": 2, "too_close_to_tell": 3}, "mean_difference": -0.376, "mean_absolute_difference_as_percent_of_the_mean_size": 11.5, "mean_absolute_difference_in_changes_between_members_as_percent_of_their_mean_size": 19.6}, "optB88-vdW against rev-vdW-DF2": {"on_each_member's_sign": {"agree": 9, "disagree": 0}, "on_each_pair's_order": {"agree": 33, "disagree": 0, "too_close_to_tell": 3}, "mean_difference": -0.0233, "mean_absolute_difference_as_percent_of_the_mean_size": 1.7, "mean_absolute_difference_in_changes_between_members_as_percent_of_their_mean_size": 7.2}, "RPBE against rev-vdW-DF2": {"on_each_member's_sign": {"agree": 7, "disagree": 1, "too_close_to_tell": 1}, "on_each_pair's_order": {"agree": 32, "disagree": 2, "too_close_to_tell": 2}, "mean_difference": 2.95, "mean_absolute_difference_as_percent_of_the_mean_size": 90.1, "mean_absolute_difference_in_changes_between_members_as_percent_of_their_mean_size": 68.8}}}]}